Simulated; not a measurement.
{"formula": "Mn(OH)Cl", "space_group": "Pnma", "property": "phonon spectrum", "method": {"name": "harmonic phonons by finite displacements in r²SCAN+U+rVV10", "program": "The DFT code for the forces and phonopy 4.13 for the dynamical matrices, with our own scripts for the force constants, their interpolation and the sums", "known_error": "In our tests of r²SCAN on magnetic insulators, mostly with a U, the highest optical frequency at Γ, without any longitudinal shift, was typically 1% from the measured one and at worst 35% (17 crystals), and the entropy, which lacks the spins' part, up to 22% too low (4). Those tests had phonopy's usual interpolation, and not this one, which hasn't been tested against measurement. It's least sure for the softest sound waves, which it can make too stiff or too soft, and so for the displacements, above all in layers, chains or molecules."}, "notes": ["The force constants are from frozen waves at 8 distinct wavevectors, on a superlattice that is at least 7 Å across. One further wave was calculated apart, and the interpolation doesn't use it.", "Its magnetic state has less symmetry than its space group, as has any distortion that comes with it, which can split modes, and where it makes two kinds of one named point, the softer is listed.", "The LO–TO splitting is from Born charges and ε∞ found by perturbation theory with PBEsol+U, on the crystal as relaxed in PBEsol+U, with a U of 3.9 eV on Mn, so the longitudinal modes and the highest frequency are less sure than the rest.", "The optical frequencies at Γ are without the shift of the longitudinal modes.", "The sums over the modes are given whether or not the crystal survives to each temperature, and leave out anharmonicity, thermal expansion and the spins' part.", "An instability between the calculated wavevectors could be missed, as could a weak one to a uniform strain.", "The Debye temperature is that of a Debye spectrum with the same mean frequency, and can lie far from the usual one, which rests on the sound waves.", "Wavevectors q are in the reciprocal axes of the conventional cell.", "The remaining notes are on the crystal's structure and ground state.", "In our tests on oxides of divalent Mn or Ni, the gap in r²SCAN with a U was mostly too narrow, by up to 1.8 eV.", "r²SCAN+U+rVV10 can choose the wrong magnetic order, or give one to a crystal that really has none."], "caution": "Some of these results are doubtful; see the notes after them.", "structure": {"cell": {"a": 6.005, "b": 3.514, "c": 10.655}, "sites": [["Mn", "4c", 0.2246, 0.25, 0.0139], ["O", "4c", 0.4173, 0.25, 0.5929], ["H", "4c", 0.4296, 0.25, 0.6834], ["Cl", "4c", 0.0863, 0.25, 0.3616]], "relaxed_in": "r²SCAN+U+rVV10 (U = 1.7 eV on Mn)", "starting_structure": "a calculated one from the Open Quantum Materials Database"}, "values": {"has_imaginary_modes": false, "highest_frequency_cm-1": 3773, "optical_frequencies_at_gamma_cm-1": [36, 37, 72, 78, 84, 101, 106, 110, 113, 126, 129, 153, 163, 178, 186, 188, 189, 192, 196, 248, 255, 301, 303, 340, 341, 343, 344, 376, 377, 383, 409, 410, 411, 666, 670, 672, 674, 676, 683, 728, 732, 3719, 3720, 3722, 3740], "highest_longitudinal_frequency_at_gamma_cm-1": 3773, "frequencies_at_zone_boundary_cm-1": {"q = (0, 0, 1/2)": [25, 25, 25, 25, 57, 57, 76, 76, 103, 103, 113, 113, 128, 128, 158, 158, 180, 180, 192, 192, 210, 210, 253, 253, 302, 302, 341, 341, 345, 345, 377, 377, 409, 409, 410, 410, 669, 669, 672, 672, 680, 680, 730, 730, 3720, 3720, 3740, 3740], "q = (1/2, 0, 0)": [48, 48, 60, 60, 74, 74, 82, 82, 112, 112, 118, 118, 128, 128, 143, 143, 175, 175, 197, 197, 224, 224, 258, 258, 297, 297, 342, 342, 363, 363, 376, 376, 395, 395, 410, 410, 672, 672, 679, 679, 715, 715, 721, 721, 3720, 3720, 3726, 3726], "q = (1/2, 0, 1/2)": [57, 57, 61, 61, 65, 65, 81, 81, 114, 114, 119, 119, 127, 127, 143, 143, 174, 174, 198, 198, 224, 224, 259, 259, 297, 297, 342, 342, 362, 362, 376, 376, 395, 395, 410, 410, 672, 672, 678, 678, 715, 715, 720, 720, 3723, 3723, 3723, 3723], "q = (0, 1/2, 0)": [64, 64, 72, 72, 123, 123, 128, 128, 151, 151, 152, 152, 180, 180, 180, 180, 188, 188, 194, 194, 214, 214, 217, 217, 300, 300, 304, 304, 372, 372, 373, 373, 421, 421, 425, 425, 664, 664, 720, 720, 722, 722, 763, 763, 3717, 3717, 3717, 3717], "q = (0, 1/2, 1/2)": [65, 67, 70, 70, 123, 123, 127, 129, 149, 150, 152, 154, 177, 177, 183, 184, 188, 190, 191, 195, 212, 214, 216, 218, 300, 301, 304, 304, 371, 372, 373, 374, 421, 421, 424, 425, 663, 664, 720, 721, 722, 722, 763, 764, 3716, 3717, 3717, 3717], "q = (1/2, 1/2, 1/2)": [71, 71, 71, 71, 104, 104, 105, 105, 147, 147, 148, 148, 162, 162, 163, 163, 202, 202, 203, 203, 223, 223, 228, 228, 303, 303, 307, 307, 371, 371, 372, 372, 422, 422, 423, 423, 692, 692, 693, 693, 737, 737, 738, 738, 3717, 3717, 3717, 3717], "q = (1/2, 1/2, 0)": [71, 71, 71, 71, 104, 104, 105, 105, 146, 146, 147, 147, 163, 163, 164, 164, 203, 203, 204, 204, 222, 222, 227, 227, 303, 303, 307, 307, 371, 371, 372, 372, 422, 422, 423, 423, 692, 692, 693, 693, 738, 738, 738, 738, 3717, 3717, 3717, 3717]}, "dispersion_cm-1": {"(ζ, 0, 0)": {"ζ = 0": [0, 0, 0, 36, 37, 72, 78, 84, 101, 106, 110, 113, 126, 129, 153, 163, 178, 186, 189, 191, 196, 239, 248, 255, 301, 303, 340, 341, 343, 376, 377, 383, 396, 409, 411, 412, 669, 672, 674, 676, 683, 698, 728, 732, 3719, 3720, 3722, 3740], "ζ = 1/4*": [24, 35, 50, 62, 69, 72, 79, 79, 91, 97, 115, 117, 127, 129, 162, 165, 167, 174, 193, 195, 210, 233, 254, 256, 299, 299, 342, 342, 354, 376, 377, 384, 384, 405, 410, 410, 670, 673, 676, 682, 691, 704, 724, 732, 3719, 3720, 3721, 3733], "ζ = 1/2": [48, 48, 60, 60, 74, 74, 82, 82, 112, 112, 118, 118, 128, 128, 143, 143, 175, 175, 197, 197, 224, 224, 258, 258, 297, 297, 342, 342, 363, 363, 376, 376, 395, 395, 410, 410, 672, 672, 679, 679, 715, 715, 721, 721, 3720, 3720, 3726, 3726]}, "(0, ζ, 0)": {"ζ = 0": [0, 0, 0, 36, 37, 72, 78, 84, 101, 110, 113, 126, 129, 147, 153, 163, 178, 186, 188, 189, 192, 196, 248, 255, 301, 303, 341, 341, 344, 376, 377, 382, 409, 409, 409, 411, 666, 670, 672, 676, 683, 702, 728, 732, 3719, 3720, 3723, 3740], "ζ = 1/4*": [44, 52, 65, 66, 75, 76, 116, 124, 150, 151, 158, 161, 161, 164, 164, 168, 177, 179, 183, 184, 198, 199, 232, 234, 297, 298, 318, 320, 363, 365, 383, 395, 409, 410, 414, 417, 664, 668, 696, 697, 725, 725, 729, 736, 3715, 3716, 3718, 3723], "ζ = 1/2": [64, 64, 72, 72, 123, 123, 128, 128, 151, 151, 152, 152, 180, 180, 180, 180, 188, 188, 194, 194, 214, 214, 217, 217, 300, 300, 304, 304, 372, 372, 373, 373, 421, 421, 425, 425, 664, 664, 720, 720, 722, 722, 763, 763, 3717, 3717, 3717, 3717]}, "(0, 0, ζ)": {"ζ = 0": [0, 0, 0, 36, 37, 72, 78, 84, 101, 106, 110, 113, 126, 129, 153, 163, 178, 188, 189, 192, 195, 230, 248, 255, 301, 303, 341, 341, 344, 347, 376, 377, 397, 409, 409, 411, 666, 670, 672, 676, 677, 683, 729, 732, 3719, 3720, 3740, 3773], "ζ = 1/4*": [13, 14, 30, 33, 34, 73, 74, 79, 102, 105, 111, 113, 127, 129, 155, 161, 179, 183, 190, 194, 199, 223, 250, 254, 301, 303, 341, 341, 344, 346, 376, 377, 401, 409, 410, 412, 667, 671, 671, 674, 678, 682, 730, 732, 3719, 3719, 3737, 3760], "ζ = 1/2": [25, 25, 25, 25, 57, 57, 76, 76, 103, 103, 113, 113, 128, 128, 158, 158, 180, 180, 192, 192, 210, 210, 253, 253, 302, 302, 341, 341, 345, 345, 377, 377, 409, 409, 410, 410, 669, 669, 672, 672, 680, 680, 730, 730, 3720, 3720, 3740, 3740]}}, "density_of_states": {"bin_width_cm-1": 200, "percent_of_modes": [41, 27, 8, 17, 0, 0, 0, 0, 0, 0, 0, 0, 0, 0, 0, 0, 0, 0, 8]}, "mean_frequency_cm-1": 591, "mean_frequency_by_element_cm-1": {"Mn": 167, "O": 411, "H": 1623, "Cl": 162}, "debye_temperature_of_the_mean_frequency_K": 1133, "widest_gap_cm-1": 2949, "branch_groups": [{"branches": 24, "range_cm-1": [0, 259], "kinetic_energy_percent": {"Cl": 49, "Mn": 42}}, {"branches": 12, "range_cm-1": [294, 425], "kinetic_energy_percent": {"O": 77, "Mn": 15}}, {"branches": 8, "range_cm-1": [663, 764], "kinetic_energy_percent": {"H": 92}}, {"branches": 4, "range_cm-1": [3713, 3773], "kinetic_energy_percent": {"H": 94}}], "zero_point_energy_meV_per_atom": 109.9, "vibrational_free_energy_meV_per_atom": {"50 K": 110, "100 K": 107, "200 K": 95, "298 K": 75, "600 K": -20, "1000 K": -198}, "vibrational_entropy_J_per_K_mol_atoms": {"50 K": 2.3, "100 K": 7.1, "200 K": 15.9, "298 K": 22.7, "600 K": 36.8, "1000 K": 48.1}, "isochoric_heat_capacity_J_per_K_mol_atoms": {"50 K": 4.4, "100 K": 9.7, "200 K": 15.6, "298 K": 18.5, "600 K": 21.5, "1000 K": 22.6}, "isochoric_specific_heat_at_298_K_J_per_g_K": 0.688, "mean_on_site_force_constant_N_per_m": {"Mn": 127, "O": 378, "H": 277, "Cl": 61}, "rms_displacement_along_one_axis_at_298_K_Å": {"Mn": 0.127, "O": 0.118, "H": 0.2, "Cl": 0.122}, "rms_displacement_along_one_axis_at_0_K_Å": {"Mn": 0.053, "O": 0.063, "H": 0.147, "Cl": 0.059}, "rms_displacement_by_axis_at_298_K_Å": {"Mn": {"a": 0.104, "b": 0.101, "c": 0.166}, "O": {"a": 0.121, "b": 0.111, "c": 0.122}, "H": {"a": 0.22, "b": 0.228, "c": 0.138}, "Cl": {"a": 0.121, "b": 0.121, "c": 0.125}}}, "ground_state": {"method": "r²SCAN+U+rVV10", "program": "dft", "energy_above_hull_meV_per_atom": 0, "magnetic_order": "antiferromagnetic"}, "notes_on_the_results": {"notes": ["For the interpolation, each force constant, apart from the dipoles' part, which is summed by Ewald's method, is shared among its pair's periodic images, with weights that fall as the seventh power of their distance, and the shares are then adjusted to meet Born and Huang's conditions of rotational invariance and zero stress. That leaves the modes at the superlattice's own wavevectors as they were calculated.", "Calculated apart, the lowest mode is 33 cm⁻¹ at q = (0, 1/6, 1/6), where the interpolation gives 33.", "The zone's boundary is listed only where a wave doubles the cell. The softest mode there has 53% of its kinetic energy on Mn, 31% on Cl and 15% on O, and moves the atoms mostly along a.", "The displacements are rough, since they rest on long waves that slide layers, chains or molecules past one another.", "The forces are those of its calculated antiferromagnetic order at 0 K.", "The dispersion's lines are in the reciprocal axes of the conventional cell, and run from Γ up to the wave that doubles the primitive cell. A point with * is interpolated, which is least sure for the lowest branches, and can make a real mode imaginary, or an imaginary one real. At ζ = 0 the longitudinal modes have their shift for that direction. On a superlattice under 10 Å across, a low mode with * can be off by half or more, as one was in our test of HfVGe. The moments make some equivalent directions unlike. Each line is only one of those, and its indices don't say which."]}, "run_times": {"this_property": ["r²SCAN+U+rVV10 single point, 123 runs (spin-polarised): from 11 s (32 atoms, 24 k-points) to 78 s (96 atoms, 8 k-points) on 16 vCPUs (AMD EPYC), summing to 55 min.", "PBEsol+U single point (32 atoms, 24 k-points, spin-polarised): 13 s on 4 vCPUs (Intel Xeon 6975P-C).", "PBEsol+U relaxation, 2 runs (32 atoms, 24 k-points, spin-polarised): 27 s (2 steps) and 71 s (14 steps) on 4 vCPUs (Intel Xeon).", "PBEsol+U relaxation (32 atoms, 90 k-points, spin-polarised, 2 steps): 15 s on 16 vCPUs (AMD EPYC).", "PBEsol+U single point with band energies, 2 runs (32 atoms, 90 k-points, spin-polarised): 69 s (bands at 73 k-points) and 79 s (bands at 30 k-points) on 4 vCPUs (Intel Xeon).", "PBEsol+U DFPT permittivity and Born charges with their ground state (32 atoms, 24 k-points, further k-points of its own for the field's response, spin-polarised): 88 s on 4 vCPUs (Intel Xeon 6975P-C).", "phonopy, phonon spectrum and thermal properties from given force constants (16 atoms): 4 s on 4 vCPUs (AMD EPYC).", "phonopy, phonon spectrum and thermal properties from given force constants (16 atoms): 35 s on 1 vCPU (Intel Xeon).", "phonopy, phonon density of states from given force constants (16 atoms): 11 s on 1 vCPU (Intel Xeon).", "phonopy, phonon dispersion from given force constants (16 atoms): 1 s on 1 vCPU (Intel Xeon).", "Together these used 15 vCPU-hours."]}}